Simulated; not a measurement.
{"formula": "Fe5Co2", "space_group": "R-3m", "property": "magnetocrystalline anisotropy and orbital moments", "method": {"name": "r²SCAN with spin–orbit coupling, in the projected form, by second variation, summed by tetrahedra", "program": "dft", "known_error": "On 20 ferromagnetic metals in our tests, given their measured structures and orders, it had the measured easy direction for 16 and the anisotropy constant within a factor of two for 10, but another order can reverse its sign. r²SCAN has no unique form for spins that can tilt. On 60 random magnets with small cells, in the DFT code but with smearing, older PAW data and coarser k-meshes, the spin–orbit part in its multicollinear form, which we trust less, differed from the projected form's by a median of 21%, and had the other sign for 6. In the projected form, second variation came within 10% of self-consistent runs for 56 of the 58 of those that had both."}, "notes": ["The anisotropy field is 2K/M, the magnetic hardness is √(K/μ₀M²), and the bound on the energy product is for a coercivity as large as that field.", "The anisotropy is for 0 K, and includes the dipolar energy. We haven't tested the orbital moments against measurements.", "An element's sites are numbered as they come in the structure.", "The remaining notes are on the crystal's structure and ground state.", "r²SCAN can give a metal moments that are too large, or that the real one lacks, and can choose the wrong order."], "values": {"anisotropy_constant_MJ_per_m3": 0.096, "anisotropy_energy_meV_per_magnetic_atom": 0.0069, "easy_axis": "c", "direction_is_clear_of_the_k_point_error": true, "anisotropy_field_T": 0.096, "magnetic_hardness_parameter": 0.14, "bound_on_the_energy_product_kJ_per_m3": 184, "spin_magnetisation_T": 2.5, "orbital_moments_μB": {"spins along c": {"Fe1": 0.053, "Fe2": 0.048, "Fe3": 0.049, "Co": 0.068}, "spins along a": {"Fe1": 0.052, "Fe2": 0.049, "Fe3": 0.05, "Co": 0.068}}}, "structure": {"cell": {"a": 4.011, "c": 17.337}, "sites": [["Fe", "3a", 0, 0, 0], ["Fe", "6c", 0, 0, 0.1447], ["Fe", "6c", 0, 0, 0.4271], ["Co", "6c", 0, 0, 0.2857]], "relaxed_in": "r²SCAN", "starting_structure": "a calculated one from the Alexandria database"}, "ground_state": {"method": "r²SCAN", "program": "dft", "energy_above_hull_meV_per_atom": 0, "magnetic_order": "ferromagnetic"}, "notes_on_the_results": {"notes": ["Spin–orbit coupling is added to the collinear state by second variation. In r²SCAN the spin moments within atomic spheres are Fe1 3.00, Fe2 2.74, Fe3 2.94, Co 1.93 μB. The magnetic atoms are taken to be those of Fe1, Fe2, Fe3 and Co.", "The easy axis is c. Spins at right angles to it, along a, cost 0.0069 meV per magnetic atom more, so K = 0.096 MJ/m³, to within about 0.014 from the k-points and how they are summed.", "In meV per magnetic atom, the energy along a less that along c is made of +0.0074 from spin–orbit coupling in second variation with smearing, +0.0003 from removing the smearing and −0.0008 from the dipolar fields between the atoms (without a sample's shape). Half the change in each element's spin–orbit energy is Fe +0.0108, Co −0.0036. That splits what two elements cause together equally between them, and would add up to the first part if second order were exact.", "Orbital moments are means over a site's atoms, projected on orthogonalised (Löwdin) atomic orbitals, in second variation, and positive where parallel to the atom's spin.", "The dipolar part is summed over the spin density of the run without spin–orbit coupling. It leaves out each atom's field on itself, taking an atom to be all the points that lie nearest to it.", "In its projected form, r²SCAN sees the spin density only along the direction that is being tested, so a tilt of the spins away from that direction has no exchange field.", "The finest k-mesh has 4,000 points. The directions' energies are summed on it by tetrahedra, which have no smearing but converge more slowly with the k-mesh. The density, the spin and orbital moments and the elements' shares have a Gaussian smearing of 0.1 eV. The PAW data and the cutoff, of 561 eV, are the defaults of the DFT code."]}, "run_times": {"this_property": ["r²SCAN single point (7 atoms, 500 k-points, spin-polarised): 30 s on 4 vCPUs (Intel Xeon).", "NumPy and SciPy, dipolar sum over the spin density: 5 s on 4 vCPUs (Intel Xeon).", "r²SCAN single point with force-theorem magnetic anisotropy, continued from the converged state (7 atoms, 500 k-points, 4,000-point k-mesh for the non-self-consistent bands, spin-polarised): 5.2 min on 4 vCPUs (Intel Xeon).", "Together these used 23 vCPU-minutes."]}}